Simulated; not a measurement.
{"formula": "Ba3Sr3As2P4", "space_group": "P-62m", "property": "effective masses", "method": {"name": "r²SCAN+rVV10 without spin–orbit coupling or phonons, as the bare bands' conductivity masses, averaged over each edge's carriers at 300 K", "program": "The DFT code and BoltzTraP2 26.3.1", "known_error": "In our tests against HSE06 with spin–orbit coupling, r²SCAN's mean masses were 8% off for the electrons of 12 semiconductors and 13% off for the holes of nine, which were mostly too light."}, "notes": ["A carrier's mass is the harmonic mean over directions.", "The distance to the next band is the least at one k-point, among the states within 0.1 eV of the edge.", "Spin–orbit coupling splits a degenerate valence top, and can make the holes' density-of-states mass lighter."], "caution": "The crystal's structure or ground state is in some doubt; see the notes after the results.", "structure": {"cell": {"a": 8.29, "c": 6.335}, "sites": [["Ba", "3f", 0.368, 0, 0], ["Sr", "3g", 0.6878, 0, 0.5], ["As", "2e", 0, 0, 0.1983], ["P", "4h", "1/3", "2/3", 0.3199]], "relaxed_in": "r²SCAN+rVV10", "starting_structure": "a calculated one from the Open Quantum Materials Database"}, "values": {"electron_mass_mₑ": 0.44, "electron_masses_by_direction_mₑ": {"in the ab plane": 4.2, "along c": 0.16}, "electron_density_of_states_mass_mₑ": 1.1, "effective_density_of_conduction_states_at_300_K_per_cm3": 3e+19, "conduction_bottom_at": "A", "distance_to_the_next_conduction_band_eV": 0.06, "hole_mass_mₑ": 0.85, "hole_masses_by_direction_mₑ": {"in the ab plane": 1.2, "along c": 0.54}, "hole_density_of_states_mass_mₑ": 1.3, "effective_density_of_valence_states_at_300_K_per_cm3": 3.9e+19, "valence_top_at": "Γ", "distance_to_the_next_valence_band_eV": 0.0}, "ground_state": {"method": "r²SCAN+rVV10", "program": "dft", "energy_above_hull_meV_per_atom": 11, "magnetic_order": "none"}, "notes_on_the_results": {"notes": ["Two bands meet at the valence top, to within 5 meV.", "The remaining notes are on the crystal's structure and ground state.", "At its size, the gap in r²SCAN+rVV10 is typically 20 to 40% too narrow, by our tests, and can be under half the real one."]}, "run_times": {"this_property": ["r²SCAN+rVV10 single point with band energies (12 atoms, 80 k-points, bands at 20 k-points): 20 s on 4 vCPUs (AMD EPYC).", "r²SCAN+rVV10 single point with band energies, 5 runs (12 atoms, 80 k-points): from 15 s (bands at 124 k-points) to 30 s (bands at 320 k-points) on 16 vCPUs (AMD EPYC), summing to 1.9 min.", "BoltzTraP2, band interpolation and Boltzmann transport (12 atoms, 7 bands, 532 irreducible k-points): 22 s on 4 vCPUs (AMD EPYC).", "Together these used 33 vCPU-minutes."]}}